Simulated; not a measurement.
{"material": "amorphous SiO₂/largely crystalline HfO₂ with an oxide layer of 75% Lu and 25% Sn", "family": "dipole layers between amorphous silica and largely crystalline hafnia", "design": {"dopant": "Sn", "codopant": "Lu", "share": 75}, "added_cations_1e14_per_cm2": {"Lu": 5.44, "Sn": 1.81}, "method": "Learned potentials made this structure. NEP89 quenched the two films, and PET-MAD relaxed them, and then, with every mass set to 25 u, melted the middle of the stack at 5000 K, held it at 3200 K for 4.5 ps, cooled it to 1400 K in 9 ps and then to 100 K, and relaxed it. r²SCAN at 500 eV (PAW, Γ point, dipole correction) then relaxed it for up to 12 steps, towards 0.12 eV/Å. Atoms tagged 0 stayed where the potentials put them, and those tagged 2 moved as one body. The undoped stacks' and crystalline oxides' values were calculated beforehand in the DFT code, with the same PAW files. A threshold shift is the vacuum step of a blank, which is the same stack with a layer of HfO₂, less this stack's.", "check_against_measurements": "This method missed its check: for six elements, differences between mean shifts were 0.32 V off, where 0.25 was allowed and predicting no change gives 0.44. That supports a large change's direction, and not its size. The other quantities are unchecked. No measured shift was compared for Lu. No measured shift was compared for Sn.", "limits": "There is no silicon channel, gate metal or fixed charge, and the layer was put at the interface by hand. The potentials have no explicit long-range electrostatics. PET-MAD's energies favour large dipoles more than r²SCAN's do, so it probably exaggerates differences between layers. The slab's free faces can set its gap. The melt's height is fixed by an assumed volume for each oxide, which the added thickness mostly repeats.", "note": "This is one small glass. Its step scatters from glass to glass by 0.6 to 1.2 V, depending on the layer, so only the mean of many is a prediction. A state's shares are as the DFT code divides it among the atoms, and another division would give other shares.", "zero_of_the_shifts": "The blank only adds HfO₂ to HfO₂, which should shift nothing, yet its vacuum step lies 0.26 ± 0.05 V from that of the stack with no layer, for an unknown cause. So the zero of these shifts is unsure by about that much, and those from the blank were mostly more negative than the measured ones.", "threshold_shift_of_all_cells_V": {"mean": -0.332, "standard_error": 0.072, "cells": 120, "mean_from_the_stack_with_no_layer": -0.061}, "r2SCAN": {"vacuum_step_hafnia_less_silica_eV": -1.427, "slab_gap_eV": 3.476, "highest_filled_state_shares": {"Si": 0.0, "O": 0.89, "Hf": 0.02, "Lu": 0.09, "Sn": 0.01}, "lowest_empty_state_shares": {"Si": 0.02, "O": 0.55, "Hf": 0.13, "Lu": 0.03, "Sn": 0.27}, "threshold_shift_V": 0.009, "largest_force_left_eV_per_angstrom": 0.098, "dopants": {"Lu": {"effective_coordination_number": 5.06, "oxygen_bond_angstrom": 2.196, "share_of_its_oxygens_on_Si": 0.35, "share_of_its_oxygens_on_Hf": 0.68}, "Sn": {"effective_coordination_number": 5.2, "oxygen_bond_angstrom": 2.078, "share_of_its_oxygens_on_Si": 0.33, "share_of_its_oxygens_on_Hf": 0.58}}, "Si_O_Si_bridges": 41, "oxygens_on_one_Si": 14, "O_O_bonds": 0}, "structure_from_the_learned_potentials": {"cell_angstrom": [10.5, 10.5, 29.0], "elements": "Si O O Si Si Si Si O O Si Si O Si O O O O O O Si O O Si O O O O Si O Si O Si O O O O O O Si O O O Si O Si O Si Si O Si O Si Si O O Si O O O O O O O Si O Si O O O O O O O O O Hf Hf Hf O O O Hf O Hf O Hf O Hf Hf Hf O O O Hf O O Hf Hf O O Hf Hf O O O Hf O O Hf O O Hf O O O O O Hf Hf O O Hf O O Hf O O Hf Hf O O O O O O O O O O O Hf O O O O O O Lu Lu Lu O O O O O Lu O O Lu Sn O Sn O Lu O", "tags": "000110000011010101110110011001011111011101001111100011011110010010101010121212222212222122112112112121211122111211212122112212222111211211211122111111111111111111111", "positions_angstrom": [[0.76, 0.581, 5.911], [4.452, 4.374, 8.077], [8.65, 3.185, 6.8], [3.521, 2.942, 13.698], [9.281, 4.634, 10.585], [4.683, 7.5, 6.61], [5.706, 1.906, 6.003], [0.191, 9.733, 6.617], [2.17, 0.05, 5.258], [8.631, 1.666, 6.211], [6.937, 6.588, 10.673], [6.831, 8.206, 10.968], [9.533, 9.768, 7.76], [2.163, 6.81, 12.03], [4.379, 6.017, 5.997], [10.024, 10.144, 13.52], [1.183, 1.844, 6.836], [1.23, 10.285, 11.293], [8.599, 3.337, 11.32], [8.375, 10.098, 16.769], [5.341, 3.475, 5.739], [5.553, 10.008, 9.392], [5.707, 9.22, 13.632], [3.704, 10.429, 7.513], [3.813, 7.754, 7.966], [3.636, 1.979, 12.361], [0.241, 5.068, 11.187], [9.352, 4.511, 7.404], [2.787, 3.875, 6.1], [8.485, 0.034, 13.818], [4.206, 8.718, 5.62], [7.428, 2.681, 12.279], [10.151, 9.776, 9.261], [6.076, 2.429, 11.356], [8.536, 0.487, 15.44], [8.042, 1.27, 12.851], [7.197, 1.58, 5.46], [5.774, 5.786, 11.368], [3.252, 4.373, 9.189], [4.224, 8.0, 10.551], [8.646, 0.603, 7.453], [3.832, 3.86, 10.616], [1.56, 3.396, 7.047], [2.054, 3.38, 8.593], [3.149, 7.498, 9.398], [4.269, 2.257, 14.971], [0.599, 6.495, 11.904], [4.49, 2.419, 11.025], [1.819, 8.379, 9.479], [7.62, 7.162, 7.759], [9.89, 1.242, 5.218], [4.726, 0.668, 8.543], [5.479, 9.08, 10.735], [4.338, 4.339, 13.594], [8.622, 8.436, 7.756], [0.662, 9.114, 10.364], [6.903, 6.582, 9.059], [4.07, 1.495, 9.767], [2.095, 1.136, 16.604], [9.582, 4.357, 9.0], [0.354, 4.46, 6.768], [10.468, 7.88, 11.26], [4.675, 0.869, 5.283], [4.265, 4.461, 6.452], [7.364, 9.358, 13.717], [3.661, 10.243, 5.888], [2.806, 5.906, 9.475], [8.454, 5.859, 7.175], [0.074, 6.307, 13.493], [5.608, 1.663, 7.62], [2.305, 10.239, 14.101], [6.298, 7.531, 6.872], [9.804, 5.179, 19.91], [6.547, 1.675, 23.78], [7.302, 6.653, 18.353], [5.109, 1.674, 22.254], [5.987, 8.741, 18.301], [10.364, 5.169, 22.25], [6.221, 10.423, 21.968], [8.992, 5.168, 23.718], [3.695, 6.929, 21.775], [10.359, 1.674, 22.252], [9.926, 7.062, 18.073], [5.106, 8.675, 22.26], [3.693, 10.427, 21.772], [7.694, 10.422, 23.352], [8.953, 3.414, 21.767], [3.247, 6.515, 16.437], [7.697, 6.922, 23.353], [7.698, 3.419, 23.35], [1.916, 3.181, 13.732], [1.878, 9.858, 18.766], [3.736, 8.679, 23.732], [8.742, 3.509, 16.055], [4.814, 7.237, 17.724], [8.947, 6.924, 21.768], [3.592, 10.46, 19.626], [8.745, 10.455, 19.696], [1.295, 8.674, 23.779], [9.828, 3.14, 17.816], [2.444, 6.924, 23.357], [8.836, 3.263, 19.678], [6.23, 3.422, 21.959], [4.901, 1.651, 20.085], [7.636, 1.656, 19.9], [0.646, 5.2, 18.01], [0.98, 3.422, 21.959], [6.553, 5.17, 23.78], [5.799, 3.821, 15.143], [7.456, 5.062, 15.81], [2.535, 8.604, 16.226], [2.446, 3.422, 23.354], [7.535, 8.794, 19.707], [9.761, 10.173, 17.735], [0.973, 6.924, 21.966], [4.93, 8.934, 20.015], [0.971, 10.425, 21.966], [8.782, 7.147, 19.72], [2.442, 10.425, 23.356], [8.988, 8.674, 23.723], [2.456, 6.456, 14.597], [5.73, 5.287, 18.231], [3.737, 1.674, 23.729], [3.702, 3.42, 21.771], [3.559, 3.366, 19.695], [6.222, 6.925, 21.969], [1.3, 5.171, 23.78], [10.358, 8.674, 22.252], [5.113, 5.171, 22.256], [4.659, 10.393, 17.779], [4.66, 3.435, 18.04], [10.055, 8.723, 20.113], [8.944, 10.424, 21.766], [4.867, 5.079, 20.026], [10.137, 1.584, 20.049], [6.548, 8.673, 23.783], [1.927, 6.798, 18.026], [7.261, 3.938, 18.648], [1.295, 1.677, 23.781], [2.473, 1.642, 19.784], [0.899, 8.562, 17.613], [1.762, 3.901, 18.984], [3.741, 5.173, 23.725], [8.987, 1.669, 23.725], [5.173, 10.044, 14.933], [10.0, 3.264, 14.594], [4.844, 5.243, 16.258], [1.035, 1.608, 18.292], [8.6, 6.864, 16.303], [1.116, 0.96, 12.962], [1.98, 4.782, 16.441], [5.144, 7.717, 13.691], [10.372, 8.243, 15.839], [7.584, 8.696, 16.596], [5.278, 9.871, 12.149], [4.149, 6.274, 12.573], [7.024, 3.545, 13.572], [7.369, 0.164, 17.934], [1.248, 8.334, 14.256], [3.481, 0.088, 15.769], [10.018, 5.238, 16.241], [0.926, 4.766, 14.663], [6.903, 2.555, 16.268], [6.163, 1.928, 18.296], [8.39, 5.928, 10.978]]}, "structure_after_r2SCAN": {"cell_angstrom": [10.5, 10.5, 29.0], "elements": "Si O O Si Si Si Si O O Si Si O Si O O O O O O Si O O Si O O O O Si O Si O Si O O O O O O Si O O O Si O Si O Si Si O Si O Si Si O O Si O O O O O O O Si O Si O O O O O O O O O Hf Hf Hf O O O Hf O Hf O Hf O Hf Hf Hf O O O Hf O O Hf Hf O O Hf Hf O O O Hf O O Hf O O Hf O O O O O Hf Hf O O Hf O O Hf O O Hf Hf O O O O O O O O O O O Hf O O O O O O Lu Lu Lu O O O O O Lu O O Lu Sn O Sn O Lu O", "tags": "000110000011010101110110011001011111011101001111100011011110010010101010121212222212222122112112112121211122111211212122112212222111211211211122111111111111111111111", "positions_angstrom": [[0.76, 0.581, 5.911], [4.452, 4.374, 8.077], [8.65, 3.185, 6.8], [3.518, 3.023, 13.573], [9.299, 4.695, 10.56], [4.683, 7.5, 6.61], [5.706, 1.906, 6.003], [0.191, 9.733, 6.617], [2.17, 0.05, 5.258], [8.631, 1.666, 6.211], [6.957, 6.622, 10.674], [6.85, 8.243, 10.937], [9.533, 9.768, 7.76], [2.15, 6.923, 11.842], [4.379, 6.017, 5.997], [10.001, 10.215, 13.423], [1.183, 1.844, 6.836], [1.229, 10.357, 11.27], [8.637, 3.406, 11.301], [8.231, 10.286, 16.57], [5.341, 3.475, 5.739], [5.559, 10.006, 9.356], [5.689, 9.31, 13.569], [3.704, 10.429, 7.513], [3.813, 7.754, 7.966], [3.679, 2.006, 12.3], [0.275, 5.139, 11.108], [9.352, 4.511, 7.404], [2.787, 3.875, 6.1], [8.455, 0.098, 13.663], [4.206, 8.718, 5.62], [7.456, 2.733, 12.213], [10.152, 9.852, 9.245], [6.094, 2.553, 11.308], [8.419, 0.681, 15.238], [8.044, 1.268, 12.623], [7.197, 1.58, 5.46], [5.824, 5.834, 11.427], [3.235, 4.399, 9.163], [4.239, 7.993, 10.536], [8.646, 0.603, 7.453], [3.824, 3.906, 10.588], [1.56, 3.396, 7.047], [2.054, 3.38, 8.593], [3.132, 7.517, 9.39], [4.191, 2.365, 14.896], [0.591, 6.593, 11.78], [4.513, 2.478, 10.976], [1.838, 8.456, 9.447], [7.62, 7.162, 7.759], [9.89, 1.242, 5.218], [4.726, 0.668, 8.543], [5.488, 9.09, 10.696], [4.375, 4.395, 13.442], [8.622, 8.436, 7.756], [0.678, 9.197, 10.319], [6.902, 6.577, 9.061], [4.089, 1.52, 9.751], [1.979, 1.32, 16.395], [9.582, 4.357, 9.0], [0.354, 4.46, 6.768], [10.438, 7.978, 11.18], [4.675, 0.869, 5.283], [4.265, 4.461, 6.452], [7.353, 9.408, 13.62], [3.661, 10.243, 5.888], [2.759, 5.927, 9.419], [8.454, 5.859, 7.175], [0.063, 6.424, 13.354], [5.608, 1.663, 7.62], [2.274, 10.432, 13.946], [6.298, 7.531, 6.872], [9.656, 5.357, 19.664], [6.354, 1.859, 23.536], [7.081, 6.881, 18.169], [4.916, 1.858, 22.01], [5.858, 8.893, 18.114], [10.172, 5.353, 22.006], [6.028, 10.606, 21.723], [8.799, 5.352, 23.474], [3.502, 7.113, 21.531], [10.166, 1.857, 22.007], [9.737, 7.209, 17.798], [4.914, 8.859, 22.016], [3.5, 10.611, 21.528], [7.501, 10.606, 23.108], [8.76, 3.597, 21.523], [3.135, 6.714, 16.244], [7.504, 7.105, 23.108], [7.505, 3.602, 23.106], [1.935, 3.335, 13.523], [1.722, 10.014, 18.538], [3.543, 8.863, 23.488], [8.634, 3.626, 15.666], [4.628, 7.429, 17.553], [8.754, 7.107, 21.523], [3.416, 10.639, 19.394], [8.59, 10.643, 19.464], [1.102, 8.858, 23.535], [9.589, 3.276, 17.524], [2.251, 7.107, 23.112], [8.669, 3.452, 19.425], [6.037, 3.606, 21.715], [4.705, 1.841, 19.863], [7.477, 1.839, 19.673], [0.468, 5.361, 17.753], [0.788, 3.605, 21.715], [6.36, 5.354, 23.536], [5.717, 3.997, 15.034], [7.368, 5.226, 15.538], [2.421, 8.769, 16.03], [2.253, 3.605, 23.109], [7.387, 8.988, 19.511], [9.625, 10.342, 17.502], [0.78, 7.107, 21.722], [4.77, 9.118, 19.79], [0.778, 10.608, 21.722], [8.622, 7.325, 19.47], [2.249, 10.608, 23.112], [8.795, 8.857, 23.478], [2.5, 6.609, 14.356], [5.541, 5.485, 18.08], [3.544, 1.858, 23.484], [3.51, 3.604, 21.527], [3.355, 3.528, 19.456], [6.029, 7.108, 21.724], [1.108, 5.355, 23.535], [10.165, 8.858, 22.008], [4.92, 5.355, 22.011], [4.517, 10.59, 17.565], [4.478, 3.624, 17.821], [9.903, 8.886, 19.851], [8.751, 10.608, 21.521], [4.619, 5.268, 19.821], [9.97, 1.761, 19.816], [6.355, 8.856, 23.538], [1.752, 6.944, 17.808], [7.048, 4.179, 18.563], [1.102, 1.861, 23.537], [2.28, 1.804, 19.544], [0.75, 8.708, 17.402], [1.556, 4.034, 18.705], [3.548, 5.356, 23.48], [8.794, 1.852, 23.481], [5.129, 10.19, 14.809], [10.037, 3.325, 14.31], [4.745, 5.435, 16.084], [0.848, 1.78, 18.038], [8.508, 7.041, 15.969], [1.024, 1.146, 12.866], [1.871, 4.965, 16.213], [5.163, 7.8, 13.681], [10.299, 8.36, 15.595], [7.501, 8.858, 16.398], [5.254, 9.915, 12.079], [4.114, 6.404, 12.529], [7.152, 3.5, 13.604], [7.215, 0.34, 17.718], [1.212, 8.518, 14.048], [3.423, 0.287, 15.62], [9.897, 5.343, 15.955], [0.894, 4.872, 14.446], [6.804, 2.75, 16.168], [6.0, 2.115, 18.108], [8.429, 5.995, 10.971]]}, "run_times": ["melt and quench of 2 cells with the learned potential PET-MAD, 64 runs (165 atoms): 3,863 to 7,156 s each on 4 vCPUs (AMD EPYC).", "r²SCAN relaxation, 128 runs (165 atoms): 141 to 1,082 s each on 16 vCPUs (AMD EPYC, Intel Xeon).", "HSE06 single point, 4 runs (165 atoms): 471 to 678 s each on 16 vCPUs (AMD EPYC)."]}